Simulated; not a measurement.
{"material": "amorphous SiO₂/largely crystalline HfO₂ with an oxide layer of 50% In and 50% Nd", "family": "dipole layers between amorphous silica and largely crystalline hafnia", "design": {"dopant": "Nd", "codopant": "In", "share": 50}, "added_cations_1e14_per_cm2": {"In": 3.63, "Nd": 3.63}, "method": "Learned potentials made this structure. NEP89 quenched the two films, and PET-MAD relaxed them, and then, with every mass set to 25 u, melted the middle of the stack at 5000 K, held it at 3200 K for 4.5 ps, cooled it to 1400 K in 9 ps and then to 100 K, and relaxed it. r²SCAN in our DFT code at 500 eV (PAW, Γ point, dipole correction) then relaxed it for up to 12 steps, towards 0.12 eV/Å. Atoms tagged 0 stayed where the potentials put them, and those tagged 2 moved as one body. The undoped stacks' and crystalline oxides' values were calculated beforehand in our DFT code, with the same PAW files. A threshold shift is the vacuum step of a blank, which is the same stack with a layer of HfO₂, less this stack's. The learned potential is poor for open 4f shells, so it melted La in place of Nd, and only the DFT relaxation tells the two apart. There Nd is trivalent, with its 4f electrons held in the core, so their levels are left out of the gap.", "check_against_measurements": "This method missed its check: for six elements, differences between mean shifts were 0.32 V off, where 0.25 was allowed and predicting no change gives 0.44. That supports a large change's direction, and not its size. The other quantities are unchecked. No measured shift was compared for In. No measured shift was compared for Nd.", "limits": "There is no silicon channel, gate metal or fixed charge, and the layer was put at the interface by hand. The potentials have no explicit long-range electrostatics. PET-MAD's energies favour large dipoles more than r²SCAN's do, so it probably exaggerates differences between layers. The slab's free faces can set its gap. The melt's height is fixed by an assumed volume for each oxide, which the added thickness mostly repeats.", "note": "This is one small glass. Its step scatters from glass to glass by 0.6 to 1.2 V, depending on the layer, so only the mean of many is a prediction. A state's shares are as our DFT code divides it among the atoms, and another division would give other shares.", "caution": "Some of these results are doubtful; see the notes after them.", "zero_of_the_shifts": "The blank only adds HfO₂ to HfO₂, which should shift nothing, yet its vacuum step lies 0.26 ± 0.05 V from that of the stack with no layer, for an unknown cause. So the zero of these shifts is unsure by about that much, and those from the blank were mostly more negative than the measured ones.", "threshold_shift_of_all_cells_V": {"mean": -0.443, "standard_error": 0.072, "cells": 127, "mean_from_the_stack_with_no_layer": -0.181}, "r2SCAN": {"vacuum_step_hafnia_less_silica_eV": -0.897, "slab_gap_eV": 2.912, "highest_filled_state_shares": {"O": 0.95, "Si": 0.01, "Hf": 0.01, "Nd": 0.01, "In": 0.02}, "lowest_empty_state_shares": {"O": 0.57, "Si": 0.04, "Hf": 0.04, "Nd": 0.04, "In": 0.31}, "threshold_shift_V": -0.964, "largest_force_left_eV_per_angstrom": 0.116, "dopants": {"In": {"effective_coordination_number": 4.19, "oxygen_bond_angstrom": 2.099, "share_of_its_oxygens_on_Si": 0.47, "share_of_its_oxygens_on_Hf": 0.53}, "Nd": {"effective_coordination_number": 5.54, "oxygen_bond_angstrom": 2.404, "share_of_its_oxygens_on_Si": 0.25, "share_of_its_oxygens_on_Hf": 0.7}}, "Si_O_Si_bridges": 42, "oxygens_on_one_Si": 12, "O_O_bonds": 0}, "structure_from_the_learned_potentials": {"cell_angstrom": [10.5, 10.5, 29.0], "elements": "O O O O Si O Si O O O O O Si O O Si Si Si O Si Si O O O Si O Si O O Si O O O Si O O O O O Si Si O O Si O O O O O Si Si O O O O O O Si Si O Si O O O Si Si O O Si O O Si O Hf Hf O O O O O O O O O O O O Hf O O Hf Hf O O O Hf Hf O O Hf O Hf Hf O Hf Hf Hf Hf O O Hf O Hf O O O O O O O O O O Hf O O O O Hf Hf Hf Hf O O O O Hf O Hf O O Hf O O Nd In O O O Nd O In O O O O O O Nd In Nd O O In", "tags": "01001111001000010100011011110001001000001110110010001011111100011010110121211222221112211222122211121112112111222212111121112122211212222221211111111111111111111111", "positions_angstrom": [[7.958, 3.794, 7.52], [5.922, 8.556, 10.02], [5.118, 6.359, 5.219], [9.864, 5.05, 5.969], [2.862, 9.785, 9.425], [0.831, 2.823, 9.68], [4.282, 3.106, 14.031], [8.038, 9.213, 14.296], [9.252, 0.925, 7.671], [0.346, 1.408, 5.538], [2.805, 2.746, 14.649], [6.62, 9.999, 7.533], [1.799, 3.466, 8.482], [5.679, 4.941, 7.308], [5.818, 0.955, 5.36], [0.647, 6.41, 11.494], [1.825, 1.175, 6.215], [5.495, 7.667, 11.323], [1.164, 7.209, 6.426], [4.845, 2.131, 5.911], [5.746, 4.946, 5.676], [6.486, 4.004, 9.597], [9.018, 3.143, 11.658], [1.703, 10.051, 6.221], [1.0, 1.283, 10.192], [5.644, 9.591, 14.431], [6.894, 5.4, 10.336], [6.643, 7.969, 12.412], [5.318, 7.782, 7.549], [0.31, 5.913, 7.0], [3.46, 8.271, 5.874], [4.202, 3.623, 12.491], [8.858, 8.914, 8.7], [5.643, 9.071, 8.482], [2.591, 8.973, 10.785], [2.117, 8.838, 8.3], [7.311, 4.863, 5.211], [4.976, 3.59, 5.159], [1.847, 2.175, 7.503], [2.095, 8.552, 6.701], [9.149, 7.367, 9.247], [8.53, 4.336, 14.091], [8.494, 0.826, 10.141], [9.296, 1.217, 6.041], [1.43, 7.391, 12.537], [3.264, 3.765, 9.089], [4.357, 10.012, 8.8], [9.771, 6.56, 8.026], [7.774, 6.513, 9.561], [6.4, 3.652, 7.992], [5.002, 7.804, 5.949], [8.697, 2.614, 5.465], [10.137, 7.29, 10.531], [8.28, 0.032, 5.492], [0.308, 0.034, 9.402], [8.096, 0.984, 12.664], [7.181, 5.118, 17.016], [9.263, 10.485, 8.96], [6.673, 8.362, 14.012], [1.752, 5.576, 10.71], [6.719, 10.214, 5.896], [3.318, 1.574, 5.638], [5.481, 2.404, 7.421], [0.183, 1.23, 11.634], [9.051, 1.526, 11.517], [8.514, 4.124, 6.023], [2.531, 0.816, 9.96], [6.064, 8.851, 5.271], [8.844, 4.512, 12.493], [5.434, 6.096, 10.713], [1.253, 4.799, 7.733], [2.668, 8.448, 12.316], [6.299, 2.426, 22.017], [8.714, 9.384, 19.663], [7.764, 2.424, 23.41], [10.163, 7.726, 20.166], [10.163, 4.114, 20.174], [1.046, 5.926, 22.02], [1.047, 9.431, 22.017], [1.049, 2.429, 22.027], [9.022, 9.439, 21.819], [3.81, 7.68, 23.776], [0.863, 0.452, 16.306], [4.842, 4.404, 14.935], [10.118, 9.419, 18.168], [6.616, 4.172, 23.839], [3.774, 9.44, 21.821], [0.958, 0.686, 18.429], [5.479, 1.98, 14.233], [3.809, 4.178, 23.787], [5.186, 7.674, 22.31], [7.769, 5.923, 23.409], [4.953, 4.166, 20.171], [1.372, 7.679, 23.829], [9.025, 2.427, 21.828], [5.18, 0.676, 22.309], [6.136, 4.031, 18.413], [2.134, 5.85, 18.206], [10.162, 0.686, 20.099], [10.43, 0.679, 22.312], [4.938, 0.66, 20.199], [7.041, 0.673, 14.254], [3.624, 9.381, 19.652], [6.622, 7.674, 23.835], [3.616, 5.929, 19.706], [6.186, 0.712, 18.588], [7.769, 9.428, 23.406], [3.497, 2.421, 19.687], [10.116, 2.42, 18.141], [2.408, 7.671, 19.893], [2.519, 5.926, 23.406], [6.296, 9.426, 22.02], [2.517, 2.428, 23.414], [9.056, 4.178, 23.783], [2.402, 4.136, 19.959], [1.365, 0.676, 23.838], [2.431, 0.67, 19.87], [7.652, 4.328, 19.737], [8.466, 1.036, 15.563], [4.055, 7.661, 16.244], [9.056, 0.676, 23.784], [7.672, 7.579, 19.458], [4.816, 9.755, 17.986], [8.804, 5.992, 19.798], [6.613, 0.676, 23.835], [7.36, 2.348, 18.184], [3.807, 0.679, 23.783], [1.368, 4.18, 23.841], [10.434, 7.679, 22.307], [8.781, 2.398, 19.672], [1.007, 7.71, 18.438], [10.433, 4.176, 22.315], [10.17, 5.435, 12.394], [9.023, 5.929, 21.823], [9.061, 7.68, 23.776], [3.776, 5.924, 21.823], [2.518, 9.431, 23.404], [3.774, 2.431, 21.828], [5.181, 4.173, 22.314], [2.173, 9.417, 18.1], [6.298, 5.922, 22.024], [0.911, 4.12, 18.531], [4.884, 7.668, 20.071], [4.872, 2.379, 18.177], [3.043, 5.752, 16.047], [6.799, 5.008, 15.005], [2.659, 9.439, 13.548], [6.419, 7.03, 14.867], [0.643, 4.452, 16.276], [0.558, 2.349, 15.284], [10.102, 5.911, 18.286], [9.95, 6.155, 16.16], [4.116, 7.654, 12.166], [7.544, 5.187, 11.798], [4.753, 5.593, 18.013], [7.633, 0.62, 20.038], [7.499, 9.76, 17.865], [2.094, 2.457, 18.049], [6.194, 7.623, 17.44], [9.062, 9.64, 16.265], [3.166, 9.624, 15.765], [8.608, 7.603, 16.431], [1.136, 7.438, 16.354], [3.528, 4.61, 10.892]]}, "structure_after_r2SCAN": {"cell_angstrom": [10.5, 10.5, 29.0], "elements": "O O O O Si O Si O O O O O Si O O Si Si Si O Si Si O O O Si O Si O O Si O O O Si O O O O O Si Si O O Si O O O O O Si Si O O O O O O Si Si O Si O O O Si Si O O Si O O Si O Hf Hf O O O O O O O O O O O O Hf O O Hf Hf O O O Hf Hf O O Hf O Hf Hf O Hf Hf Hf Hf O O Hf O Hf O O O O O O O O O O Hf O O O O Hf Hf Hf Hf O O O O Hf O Hf O O Hf O O Nd In O O O Nd O In O O O O O O Nd In Nd O O In", "tags": "01001111001000010100011011110001001000001110110010001011111100011010110121211222221112211222122211121112112111222212111121112122211212222221211111111111111111111111", "positions_angstrom": [[7.958, 3.794, 7.52], [5.946, 8.538, 9.984], [5.118, 6.359, 5.219], [9.864, 5.05, 5.969], [2.871, 9.783, 9.419], [0.856, 2.82, 9.687], [4.471, 2.925, 13.828], [8.277, 9.148, 14.04], [9.252, 0.925, 7.671], [0.346, 1.408, 5.538], [3.017, 2.532, 14.434], [6.62, 9.999, 7.533], [1.799, 3.466, 8.482], [5.679, 4.941, 7.308], [5.818, 0.955, 5.36], [0.778, 6.459, 11.423], [1.825, 1.175, 6.215], [5.538, 7.647, 11.281], [1.164, 7.209, 6.426], [4.845, 2.131, 5.911], [5.746, 4.946, 5.676], [6.516, 3.998, 9.595], [9.132, 3.179, 11.488], [1.703, 10.051, 6.221], [1.026, 1.274, 10.184], [5.896, 9.497, 14.47], [6.951, 5.373, 10.362], [6.737, 7.976, 12.289], [5.318, 7.782, 7.549], [0.31, 5.913, 7.0], [3.46, 8.271, 5.874], [4.389, 3.317, 12.242], [8.858, 8.914, 8.7], [5.643, 9.071, 8.482], [2.622, 8.938, 10.747], [2.117, 8.838, 8.3], [7.311, 4.863, 5.211], [4.976, 3.59, 5.159], [1.847, 2.175, 7.503], [2.095, 8.552, 6.701], [9.195, 7.38, 9.257], [8.791, 4.312, 14.0], [8.515, 0.827, 10.105], [9.296, 1.217, 6.041], [1.498, 7.42, 12.523], [3.282, 3.756, 9.03], [4.357, 10.012, 8.8], [9.771, 6.56, 8.026], [7.852, 6.501, 9.633], [6.4, 3.652, 7.992], [5.002, 7.804, 5.949], [8.697, 2.614, 5.465], [10.269, 7.348, 10.468], [8.28, 0.032, 5.492], [0.334, 0.037, 9.372], [8.097, 1.096, 12.583], [7.405, 4.894, 16.715], [9.284, 10.475, 8.948], [6.891, 8.301, 13.884], [1.92, 5.629, 10.683], [6.719, 10.214, 5.896], [3.318, 1.574, 5.638], [5.481, 2.404, 7.421], [0.202, 1.203, 11.619], [9.086, 1.56, 11.446], [8.514, 4.124, 6.023], [2.551, 0.807, 9.969], [6.064, 8.851, 5.271], [8.993, 4.502, 12.391], [5.491, 6.066, 10.714], [1.253, 4.799, 7.733], [2.743, 8.462, 12.284], [6.575, 2.08, 21.652], [8.964, 9.044, 19.311], [8.04, 2.078, 23.045], [10.415, 7.369, 19.811], [10.424, 3.773, 19.81], [1.322, 5.581, 21.655], [1.322, 9.085, 21.652], [1.324, 2.084, 21.662], [9.298, 9.094, 21.454], [4.086, 7.334, 23.411], [1.138, 0.052, 16.032], [4.954, 4.343, 14.582], [10.397, 9.084, 17.873], [6.892, 3.826, 23.474], [4.049, 9.095, 21.455], [1.234, 0.348, 18.132], [5.747, 1.927, 14.181], [4.084, 3.832, 23.422], [5.462, 7.329, 21.945], [8.044, 5.578, 23.044], [5.227, 3.824, 19.804], [1.647, 7.333, 23.464], [9.3, 2.082, 21.462], [5.456, 0.331, 21.944], [6.39, 3.721, 18.058], [2.365, 5.533, 17.921], [10.427, 0.366, 19.753], [10.706, 0.334, 21.947], [5.219, 0.328, 19.838], [7.303, 0.6, 14.254], [3.9, 9.042, 19.315], [6.897, 7.329, 23.47], [3.877, 5.604, 19.357], [6.47, 0.394, 18.236], [8.044, 9.082, 23.041], [3.773, 2.092, 19.326], [10.392, 2.084, 17.768], [2.671, 7.345, 19.566], [2.794, 5.581, 23.041], [6.571, 9.08, 21.655], [2.793, 2.082, 23.049], [9.332, 3.833, 23.418], [2.676, 3.796, 19.609], [1.64, 0.331, 23.473], [2.713, 0.339, 19.543], [7.912, 3.992, 19.379], [8.939, 0.879, 15.317], [4.305, 7.38, 15.921], [9.331, 0.33, 23.419], [7.927, 7.258, 19.084], [5.09, 9.443, 17.637], [9.045, 5.663, 19.435], [6.889, 0.331, 23.47], [7.629, 2.037, 17.816], [4.082, 0.334, 23.418], [1.644, 3.835, 23.476], [10.709, 7.334, 21.942], [9.054, 2.077, 19.304], [1.254, 7.37, 18.108], [10.708, 3.83, 21.95], [10.276, 5.458, 12.25], [9.299, 5.584, 21.458], [9.336, 7.335, 23.411], [4.052, 5.579, 21.458], [2.793, 9.086, 23.039], [4.049, 2.086, 21.463], [5.456, 3.827, 21.949], [2.448, 9.079, 17.792], [6.573, 5.577, 21.659], [1.178, 3.795, 18.188], [5.164, 7.337, 19.689], [5.14, 2.052, 17.803], [3.233, 5.495, 15.803], [6.916, 4.876, 14.724], [2.796, 9.505, 13.456], [6.683, 6.922, 14.667], [0.935, 4.147, 15.981], [0.777, 2.024, 15.117], [10.329, 5.565, 17.924], [10.147, 5.815, 15.792], [4.178, 7.646, 12.136], [7.59, 5.128, 11.832], [4.974, 5.265, 17.654], [7.906, 0.294, 19.678], [7.778, 9.46, 17.474], [2.362, 2.112, 17.709], [6.443, 7.36, 17.12], [9.472, 9.361, 15.923], [3.494, 9.388, 15.621], [8.893, 7.35, 16.073], [1.361, 7.088, 16.041], [3.632, 4.527, 10.845]]}, "notes_on_the_results": {"known_limit": "Where our DFT code holds a lanthanide's 4f shell in the core, it uses pslibrary's PAW files with an added f projector. That projector was set by agreement with VASP, so a repeat in VASP isn't wholly independent. "}, "run_times": ["melt and quench of 2 cells with the learned potential PET-MAD, 64 runs (164 atoms): 2,757 to 4,960 s each on 4 vCPUs (AMD EPYC, Intel Xeon).", "r²SCAN relaxation in our DFT code, 127 runs (164 atoms): 118 to 1,465 s each on 16 vCPUs (AMD EPYC, Intel Xeon).", "HSE06 single point in our DFT code, 4 runs (164 atoms): 840 to 1,235 s each on 16 vCPUs (Intel Xeon)."]}